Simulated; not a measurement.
{"formula": "SrMg9Au2", "space_group": "I4_1/amd", "property": "Mössbauer parameters", "of": {"nucleus": "197Au"}, "method": {"name": "r²SCAN", "program": "dft", "known_error": "Those of linear gold(I) were 11 to 38% too small, and those of square-planar gold(III) up to 1.9 mm/s off, most of all where the measured one is near zero."}, "notes": ["Spin–orbit coupling is left out, which can move the gradients at and beside Au. In our tests it moved some heavy elements' by next to nothing, and Bi's in Bi₂Se₃ by over half.", "The line was fitted to shifts from −1.47 to +2.45 mm/s, so one outside that range may be further off."], "structure": {"origin_choice": 2, "cell": {"a": 11.926, "c": 7.675}, "sites": [["Sr", "4a", 0, 0.75, 0.125], ["Mg", "4b", 0, 0.25, 0.375], ["Mg", "32i", 0.1233, 0.0503, 0.1923], ["Au", "8d", 0, 0, 0.5]], "relaxed_in": "r²SCAN", "starting_structure": "a calculated one from the Alexandria database"}, "values": {"sites": {"Au": {"isomer_shift_mm_per_s": null, "quadrupole_splitting_mm_per_s": 1.01, "Vzz_1e21_V_per_m2": 8.96, "asymmetry": 0.63, "Vzz_axis": "at 85° to its shortest bond (to Mg)"}}}, "ground_state": {"method": "r²SCAN", "program": "dft", "energy_above_hull_meV_per_atom": 16, "magnetic_order": "none"}, "notes_on_the_results": {"notes": ["The parameters are for atoms at rest. Velocities are for the γ ray of 77.3 keV. The splitting has the sign of eQVzz, for the ground level's tabulated quadrupole moment Q of +547 mb (Stone, IAEA, INDC(NDS)-0833, 2021).", "At Au the isomer shift comes out as +4.50 mm/s.", "By Löwdin's projections in the DFT code, Au's d orbitals hold 9.81 electrons, and dxy + dx²−y² − (dxz + dyz)/2 − dz² is −0.01, with z along the axis of Vzz. These counts move charge from anions to cations, so they compare only between sites with like neighbours, and to about 0.03 electron. A positive imbalance makes Vzz more positive, but uneven p orbitals, which aren't counted, often outweigh it.", "The isomer shift is against a source in Pt, from the density at the nucleus by a straight line that is fitted to the measured shifts of 12 sites. It misses those by nearly a fifth of their range, so the shift isn't given as a value."]}, "run_times": {"this_property": ["r²SCAN single point with electric field gradients (24 atoms, 360 k-points): 2.8 min on 4 vCPUs (Intel Xeon).", "r²SCAN single point with electric field gradients on a coarser k-mesh as a check (24 atoms, 180 k-points): 61 s on 4 vCPUs (Intel Xeon).", "r²SCAN single point (24 atoms, 180 k-points): 19 s on 16 vCPUs (AMD EPYC).", "Together these used 20 vCPU-minutes."]}}